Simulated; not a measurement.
{"formula": "Ca3(PO4)2", "space_group": "R-3m", "property": "point defect", "of": {"defect": "N on O's site", "site": ["O", "18h", 0.1602, 0.8398, 0.567]}, "method": {"name": "HSE06 supercell at one k-point, with the atoms held where r²SCAN left them after a search in PBEsol, and corrected for its size", "program": "VASP 6.6.1, with our DFT code for the band gap and the permittivities, and pydefect 0.10.1 for the correction"}, "notes": ["The remaining notes are on the crystal's structure and ground state.", "The measured crystal that matches it was made under high pressure, and may be only metastable at normal pressure.", "A real form can lie above another if it is made at high pressure or temperature. DFT can also misrank two forms, as r²SCAN puts rutile above anatase, and hcp Co above bcc.", "The gap in r²SCAN is typically 20 to 30% too narrow, by our tests."], "caution": "Some of these results are doubtful; see the notes after them.", "values": {"host_band_gap_eV": 7.48, "stable_charges": [3, 1, 0, -1], "further_charges_may_be_stable": true, "transition_levels": [{"charges": "+3/+1", "above_valence_band_eV": 1.25, "below_conduction_band_eV": 6.23}, {"charges": "+1/0", "above_valence_band_eV": 2.16, "below_conduction_band_eV": 5.33}, {"charges": "0/-1", "above_valence_band_eV": 2.52, "below_conduction_band_eV": 4.96}]}, "structure": {"cell": {"a": 5.245, "c": 18.638}, "sites": [["Ca", "3a", 0, 0, 0], ["Ca", "6c", 0, 0, 0.2032], ["P", "6c", 0, 0, 0.4051], ["O", "6c", 0, 0, 0.3233], ["O", "18h", 0.1602, 0.8398, 0.567]], "relaxed_in": "r²SCAN", "starting_structure": "a measured one from the Crystallography Open Database"}, "ground_state": {"method": "r²SCAN", "program": "our DFT code", "energy_above_hull_meV_per_atom": 15, "magnetic_order": "none"}, "notes_on_the_results": {"notes": ["Charges from +3 to −1 were calculated, in a supercell of 78 atoms whose images lie 10.1 Å apart. There, at one mean-value k-point, away from Γ, VASP relaxed 17 defect structures with PBEsol, and then, with r²SCAN, the best at each charge that the defect held. A relaxation stops, often at its first step in the second functional, once it is predicted to gain under 4 meV more in the first or 8 meV in the second, and that gain is counted. One that runs out of steps may have up to 50 meV left. The size correction (after Kumagai and Oba) uses a static permittivity of 9 to 35 by axis. Of two sites it is on the one that is lowest at a charge of −1, by 0.18 eV in PBEsol. Its other charges were started only there, and on another site its levels may differ.", "VASP then ran HSE06 on five of the defect's structures and on the perfect cell, with the atoms held. Those are the states that were stable in r²SCAN or might become so, and the hybrid hasn't tested any other charge. The valence-band top is the perfect cell's highest level, moved by r²SCAN's step from its k-point to the true top, and the gap of 7.5 eV is HSE06's by our DFT code.", "As the Fermi level rises through the gap, the defect's charge goes from +3 to +1, then 0, then −1. (+3/+1) lies 1.25 eV above the valence-band top and 6.23 eV below the conduction-band bottom. It takes more than one electron at once (negative U), and there the charge +2 lies 0.26 eV higher. (+1/0) lies 2.16 eV above the valence-band top and 5.33 eV below the conduction-band bottom. (0/−1) lies 2.52 eV above the valence-band top and 4.96 eV below the conduction-band bottom.", "Counting from the valence-band top, the study from r²SCAN's energies, in the same gap, has (+3/+1) at 1.11 eV; (+1/0) at 1.90 eV; (0/−1) at 2.60 eV.", "At a charge of −1, it has 1 P at 1.56 Å and 2 Ca at 2.38 Å, where O had 1 P at 1.55 Å and 2 Ca at 2.43 to 2.49 Å. At a charge of 0, with one unpaired electron and 75% of the atoms' spin on one N, it has 1 P at 1.62 Å and 1 Ca at 2.48 Å, where O had 1 P at 1.55 Å and 1 Ca at 2.49 Å. At a charge of +1, it has 1 O at 1.52 Å and 1 P at 1.67 Å, where O had 1 P at 1.55 Å, and lies 0.8 Å off the site. At a charge of +3, it has 2 O at 1.44 to 1.53 Å, where O had 1 P at 1.55 Å (of which 1 P is now 2.44 Å away), and lies 1.6 Å off the site, and one P atom has moved 1.0 Å away from the defect's site.", "At a charge of +2, HSE06 leaves a force of 0.7 eV/Å, net of any in the perfect cell, on an atom of a localised state that misses being stable by 0.26 eV, so that state might gain up to some tenths of an eV by relaxing.", "No charge more positive than +3 was calculated, though it may reach one, so a level may be missing. Only the nearest neighbours are listed, so longer bonds may be left out.", "In the study in r²SCAN, the last hole at a charge of +3 is bound hardly more deeply, if at all, than one that traps itself in the perfect crystal, which gains 0.99 eV with its self-interaction avoided. So it may belong or pass to the host, and that charge may not be stable. HSE06 often makes so wide a gap too narrow, by a few tenths of an eV or, in the widest, by over 2 eV, so levels may lie further from one edge or both than is given, and one just inside the true gap may be missed.", "The remaining notes are on the crystal's structure and ground state.", "The crystal lies 15 meV per atom above another structure of this formula, one from the Materials Project in space group R3."], "on_the_method": {"known_error": "Only two deep acceptors' levels were checked, which were 0.06 and 0.13 eV deeper than measured."}}, "run_times": {"this_property": ["Our DFT code, r²SCAN single point (13 atoms, 108 k-points): 6 s on 4 vCPUs (Intel Xeon).", "Our DFT code, HSE06 single point with band energies (13 atoms, 36 k-points, bands at 1 k-point): 14 s on 16 vCPUs (AMD EPYC).", "Our DFT code, r²SCAN single point with band energies (13 atoms, 196 k-points, bands at 4 k-points): 7 s on 4 vCPUs (Intel Xeon).", "Our DFT code, r²SCAN DFPT Γ-point phonons, permittivity and Born charges with their ground state (13 atoms, 108 k-points, further k-points of its own for the field's response): 18 s on 16 vCPUs (AMD EPYC).", "pydefect, finite-size charge corrections, 22 runs: 2 to 3 s each on 4 vCPUs, summing to 48 s.", "Its runs, timed or not, include those on the perfect crystal, and the semilocal search for the defect's structures."]}}